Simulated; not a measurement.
{"material": "amorphous Sb₂₈Ge₂₄Se₂₅Te₂₃", "family": "infrared chalcogenide glasses", "design": {"base": "Ge", "second": "Sb", "second_percent": 28, "third": "Te", "third_percent": 23, "fourth": "Se", "fourth_percent": 25}, "nominal_atomic_percent": {"Ge": 24.0, "Sb": 28.0, "Se": 25.0, "Te": 23.0}, "method": "One cell of this glass, which learned potentials quenched from the melt and DFT then relaxed. One cell's values scatter about the glass's. The melts were cooled under a load, which was chosen to bring six trial glasses near their measured densities. So fast a quench leaves more disorder than a real glass has, and the composition may really crystallise or unmix. VASP then calculated the cells in r²SCAN+rVV10 at one k-point, without spin. A learned potential proposes how the ions follow a strain or a field, and directions in which it slides are pinned. That can leave one cell's modulus a fifth too high. The moduli are Voigt's averages, an upper bound. Neighbours are counted within 0.4 Å of the sum of their covalent radii but not across four-membered rings, and their means are over the atoms. The mean bond length averages each kind of bond's median. The formation energy is from the elements' crystals and molecules, with no correction. The electrons' responses are plain r²SCAN's. The spectrum is of independent electrons on a finer mesh, with the empty bands raised by HSE06's shift. Tauc's line is fitted where α is 100,000 to 400,000 per cm. The index is at 1550 nm, from that spectrum alone. The index leaves out the defects' absorption, below the Tauc gap or under 0.25 eV in r²SCAN. A nearly gapless cell's index can be a fifth from the others'.", "check_against_measurements": {"summary": "Against measurements on chalcogenide films and glasses, this method's mean error, and its root-mean-square error in a change, were: density 3% low and 4% (32 cases, and 1 with no value); Young's modulus 14% low and 20% (32 cases); index 7% high and 11% (18 cases); dielectric constant κ 4% high and 24% (8 cases, and 2 with no value); Tauc gap 22% low and 29% (27 cases). Over amorphous materials of all sorts, they were 1% high and 2% for 50 bond lengths, and 1% high and 13% for 53 coordination numbers. Between like materials the Tauc gap did no better than predicting no change. There were too few cases to judge dielectric constant κ. No formation energy or thermal conductivity was compared.", "properties": {"density": {"bar": "met", "least_change_taken_as_resolved": "10%"}, "Young's modulus": {"bar": "missed, with an error in a change of 20%, against a bar of 13% and 44% for predicting no change", "least_change_taken_as_resolved": "22%"}, "refractive index": {"bar": "missed, with an error in a change of 11%, against a bar of 3.5% and 22% for predicting no change", "least_change_taken_as_resolved": "13%"}, "mean bond length": {"bar": "missed, with an error in a change of 2.7% among films, against a bar of 2% and 22% for predicting no change", "least_change_taken_as_resolved": "4%"}, "mean coordination number": {"bar": "missed, with an error in a change of 13% (15% among films), against a bar of 10% and 69% for predicting no change", "least_change_taken_as_resolved": "17%"}}, "failed": {"Tauc gap, between like materials": "an error in a change of 29%, against a bar of 9% and 24% for predicting no change"}}, "atoms_in_the_cell": {"Ge": 24, "Sb": 28, "Se": 25, "Te": 23}, "density_g_per_cm3": 5.381, "youngs_modulus_gpa": 20.436, "mean_coordination": 2.9, "mean_bond_length_angstrom": 2.708, "formation_energy_ev_per_atom": -0.036, "bulk_modulus_gpa": 17.781, "shear_modulus_gpa": 7.809, "failures": [], "structure_from_the_learned_potential": {"cubic_cell_side_angstrom": 14.49, "positions_angstrom": {"Ge": [[11.606, 8.142, 3.508], [8.822, 4.259, 6.863], [1.617, 9.251, 11.394], [13.923, 10.989, 3.045], [5.304, 13.308, 5.657], [11.53, 8.571, 10.02], [11.704, 11.223, 4.419], [2.146, 3.909, 4.821], [13.04, 8.338, 5.723], [6.905, 10.037, 13.386], [10.56, 5.89, 3.409], [9.127, 4.981, 12.939], [8.29, 2.917, 11.755], [8.075, 10.919, 7.506], [1.183, 1.498, 9.138], [4.865, 13.753, 2.473], [13.441, 4.913, 8.295], [12.812, 4.909, 12.026], [1.902, 3.097, 12.372], [3.479, 6.755, 6.326], [4.953, 8.678, 2.198], [1.269, 3.975, 8.706], [11.216, 0.113, 3.022], [1.001, 7.982, 2.893]], "Sb": [[6.713, 14.053, 8.862], [7.638, 8.339, 5.206], [12.859, 4.386, 5.731], [8.101, 2.26, 3.037], [11.466, 11.989, 0.511], [10.946, 2.736, 3.372], [13.757, 1.148, 0.16], [8.545, 7.262, 11.73], [2.447, 14.203, 7.618], [7.89, 6.346, 3.067], [9.868, 11.59, 10.744], [8.826, 13.827, 12.263], [7.396, 1.756, 13.98], [3.189, 3.033, 0.253], [5.885, 6.222, 11.235], [1.189, 10.275, 8.9], [3.475, 5.916, 14.336], [12.661, 13.254, 8.056], [11.358, 4.175, 9.877], [5.687, 1.273, 6.588], [0.269, 13.105, 11.635], [6.007, 13.207, 11.889], [0.065, 6.98, 11.713], [3.472, 11.484, 13.907], [11.429, 5.247, 14.316], [5.541, 8.176, 9.092], [1.809, 0.71, 3.219], [8.253, 0.525, 5.339]], "Se": [[3.071, 10.039, 1.566], [13.996, 2.818, 12.174], [9.678, 13.622, 1.446], [2.993, 7.807, 8.545], [7.751, 10.343, 9.944], [13.417, 14.077, 2.289], [2.513, 1.154, 11.123], [9.033, 13.187, 8.081], [9.204, 1.135, 10.395], [7.408, 4.209, 4.647], [3.455, 12.673, 4.307], [6.196, 12.107, 0.012], [11.032, 13.425, 5.07], [10.024, 6.515, 9.617], [5.466, 9.552, 4.348], [13.391, 0.879, 9.523], [6.828, 8.412, 0.75], [3.16, 4.31, 7.17], [13.208, 8.823, 1.839], [5.236, 1.043, 12.734], [5.604, 11.877, 7.593], [0.551, 9.661, 4.842], [12.291, 8.212, 12.338], [7.044, 12.984, 4.046], [13.432, 11.502, 9.98]], "Te": [[0.294, 2.162, 5.737], [0.36, 12.843, 6.375], [4.457, 1.843, 3.458], [9.716, 10.334, 13.424], [7.09, 4.561, 0.098], [6.3, 6.409, 6.958], [2.267, 14.069, 0.582], [0.643, 6.218, 5.075], [4.026, 6.257, 2.596], [2.832, 12.392, 9.859], [0.537, 10.766, 13.294], [13.756, 7.495, 8.704], [11.556, 10.339, 6.878], [12.138, 13.755, 12.838], [6.668, 3.824, 9.952], [0.732, 6.495, 0.034], [0.86, 3.175, 1.889], [9.758, 10.021, 3.112], [4.194, 9.223, 12.013], [10.738, 2.327, 6.415], [2.515, 5.101, 10.787], [10.39, 6.353, 6.081], [11.091, 2.477, 0.308]]}}, "structure_relaxed_by_dft": {"cubic_cell_side_angstrom": 14.588, "positions_angstrom": {"Ge": [[11.847, 8.267, 3.683], [8.94, 4.292, 6.932], [1.706, 9.207, 11.328], [14.08, 11.173, 3.278], [5.383, 13.355, 5.502], [11.582, 8.55, 10.391], [11.735, 11.409, 4.515], [2.187, 4.072, 4.863], [13.161, 8.492, 5.951], [6.939, 10.003, 13.326], [10.839, 5.953, 3.556], [9.073, 4.966, 13.1], [8.204, 2.947, 11.82], [8.095, 10.962, 7.435], [1.188, 1.623, 9.263], [4.823, 13.944, 2.262], [13.459, 4.999, 8.408], [12.853, 4.858, 12.103], [1.88, 3.168, 12.466], [3.566, 6.761, 6.388], [5.083, 8.652, 2.106], [1.226, 4.094, 8.805], [11.255, 0.04, 2.899], [1.063, 8.122, 3.136]], "Sb": [[6.582, 14.014, 8.809], [7.778, 8.404, 5.166], [12.915, 4.455, 5.79], [8.18, 2.302, 3.085], [11.616, 12.007, 0.325], [11.063, 2.673, 3.284], [13.798, 1.111, 0.122], [8.489, 7.28, 11.942], [2.316, 14.582, 7.499], [8.168, 6.385, 3.082], [9.933, 11.808, 10.553], [8.906, 13.944, 12.201], [7.52, 1.69, 14.086], [3.136, 3.051, 0.319], [5.84, 6.33, 11.356], [1.251, 10.492, 8.886], [3.284, 5.961, 0.034], [12.727, 13.414, 8.159], [11.34, 4.199, 9.964], [5.625, 1.206, 6.54], [0.372, 13.191, 11.661], [6.053, 13.221, 12.065], [14.547, 6.969, 12.148], [3.554, 11.473, 13.98], [11.44, 5.261, 14.367], [5.644, 8.227, 9.135], [1.82, 0.686, 3.306], [8.29, 0.602, 5.434]], "Se": [[3.074, 9.711, 1.286], [14.084, 2.771, 12.225], [9.771, 13.559, 1.32], [3.096, 7.883, 8.583], [7.835, 10.427, 9.913], [13.481, 14.039, 2.219], [2.581, 1.244, 11.183], [8.989, 13.248, 8.041], [9.076, 1.205, 10.346], [7.55, 4.309, 4.68], [3.562, 12.706, 4.118], [6.243, 12.033, 14.574], [10.97, 13.611, 5.04], [10.025, 6.569, 9.837], [5.708, 9.7, 4.157], [13.504, 0.906, 9.604], [6.885, 8.329, 0.571], [3.146, 4.324, 7.25], [13.45, 9.028, 1.994], [5.289, 0.923, 12.987], [5.555, 11.907, 7.466], [0.592, 9.804, 5.059], [12.202, 8.087, 12.763], [7.331, 13.072, 4.16], [13.607, 11.6, 10.006]], "Te": [[0.317, 2.274, 5.699], [0.283, 13.018, 6.436], [4.474, 1.883, 3.454], [9.786, 10.551, 13.277], [7.072, 4.437, 0.181], [6.41, 6.469, 6.988], [2.427, 14.076, 0.706], [0.694, 6.357, 5.322], [4.195, 6.261, 2.687], [2.848, 12.644, 9.713], [0.601, 10.835, 13.277], [13.8, 7.538, 9.073], [11.53, 10.506, 6.977], [12.283, 13.837, 12.81], [6.477, 3.86, 10.126], [0.494, 6.266, 0.396], [0.788, 3.091, 1.95], [9.925, 10.047, 3.158], [4.354, 9.488, 11.92], [10.899, 2.423, 6.396], [2.423, 5.206, 10.905], [10.525, 6.426, 6.26], [11.17, 2.404, 0.22]]}}, "run_times": ["melt and quench on a learned NEP in LAMMPS, and an anneal on PET-MAD-S 1.6, 6 runs (100 atoms): 946 to 1,264 s each on 4 vCPUs (AMD EPYC).", "r²SCAN+rVV10 relaxation in VASP, 6 runs (100 atoms): 499 to 1,232 s each on 16 vCPUs (AMD EPYC, Intel Xeon).", "r²SCAN response to a field in VASP, 4 runs (100 atoms): 2,032 to 4,271 s each on 16 vCPUs (AMD EPYC, Intel Xeon).", "r²SCAN+rVV10 force constants in VASP, 4 runs (100 atoms): 454 to 694 s each on 16 vCPUs (AMD EPYC, Intel Xeon).", "r²SCAN+rVV10 elastic constants in VASP, 6 runs (100 atoms): 675 to 1,322 s each on 16 vCPUs (AMD EPYC).", "HSE06 levels in VASP, 4 runs (100 atoms): 169 to 213 s each on 16 vCPUs (AMD EPYC, Intel Xeon).", "r²SCAN optical spectrum in VASP, 4 runs (100 atoms): 631 to 835 s each on 16 vCPUs (AMD EPYC)."]}